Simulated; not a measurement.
{"formula": "NaBr2Cl6", "space_group": "C2/c", "property": "orbital make-up of the electronic states", "method": {"name": "r²SCAN+rVV10, with Löwdin's projections of the states", "program": "our DFT code", "known_error": "In our tests on 61 crystals, our DFT code and VASP agreed within 0.05 eV on a centre and 1 point on a share nine times in ten, but another choice of orbitals often changes a share by 10 to 60% of itself, and typically moves a centre by 0.1 eV, or by 0.3 for an early metal's d and 0.7 for a metal's p."}, "notes": ["Our DFT code projects the states on free atoms' orbitals, made orthogonal by Löwdin's method, and our own script averages over energy, so counts and shares are approximate.", "A shell's centre is the mean energy of the middle 80% of its filled states, over all its element's atoms, and its marks are the means around their 10% and 90% points. Its count includes its share of the bonds, so a formally empty shell has one too.", "Energies are from the valence-band top, and states are counted down to −17 eV. A shell may have gaps between its marks, so its centre is a mean and needn't be a level. Weight in a distant band can pull a mark far out, and the centre too.", "The shares of the highest filled and the lowest empty state are means over any states that are degenerate with them. Those within 0.3 eV can differ, since a flatter band nearby can outweigh that state.", "The rest of the states lies in shells that aren't named, such as most elements' outer s, or in no orbital, as between the atoms. Most metals' empty p shells aren't projected on, so their neighbours' counts and shares take in part of that weight.", "These states are calculated without spin–orbit coupling, which would split Br 4p.", "The remaining notes are on the crystal's structure and ground state.", "r²SCAN+rVV10 can choose the wrong magnetic order, or give one to a crystal that really has none."], "caution": "The crystal's structure or ground state is in some doubt; see the notes after the results.", "values": {"filled_shells": {"Br 4p": {"electrons_per_atom": 4.7, "centre_eV": -2.48, "lower_mark_eV": -5.8, "upper_mark_eV": -0.4}, "Cl 3p": {"electrons_per_atom": 5.2, "centre_eV": -2.27, "lower_mark_eV": -5.0, "upper_mark_eV": -0.6}}, "shares_within_0.3_eV_of_the_valence_band_top_percent": {"Cl 3p": 61, "Br 4p": 39, "the rest": 1}, "shares_within_0.3_eV_of_the_conduction_band_bottom_percent": {"Cl 3p": 52, "Br 4p": 47, "the rest": 1}, "shares_of_the_highest_filled_state_percent": {"Cl 3p": 64, "Br 4p": 36}, "shares_of_the_lowest_empty_state_percent": {"Cl 3p": 52, "Br 4p": 48, "the rest": 1}}, "structure": {"cell": {"a": 10.434, "b": 14.115, "c": 7.542, "beta": 99.19}, "sites": [["Na", "4e", 0, 0.0732, 0.25], ["Br", "8f", 0.218, 0.3233, 0.2292], ["Cl", "8f", 0.0884, 0.4815, 0.4753], ["Cl", "8f", 0.0822, 0.2248, 0.0494], ["Cl", "8f", 0.1441, 0.058, 0.5886]], "relaxed_in": "r²SCAN+rVV10", "starting_structure": "a calculated one from the Alexandria database"}, "ground_state": {"method": "r²SCAN+rVV10", "program": "our DFT code", "energy_above_hull_meV_per_atom": 85, "magnetic_order": "antiferromagnetic"}, "notes_on_the_results": {"notes": ["The remaining notes are on the crystal's structure and ground state.", "Each spin is spread over several atoms or lies between them. The spin density's absolute value adds up to 0.91 μB per formula unit, and the moments within atomic spheres, without their signs, to 0.58. The state that counts as parallel spins has a net moment of 1.00 μB per formula unit.", "In r²SCAN+rVV10, a gap as narrow as this crystal's is often half the real one, or less."]}, "run_times": {"this_property": ["Our DFT code, r²SCAN+rVV10 single point with density of states (36 atoms, 36 k-points, 192-point k-mesh for the density of states, spin-polarised): 8.3 min on 16 vCPUs (Intel Xeon)."]}}